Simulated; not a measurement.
{"formula": "CoRh2Ga8", "space_group": "C2/m", "property": "Bader charges", "method": {"name": "r²SCAN, with Bader's analysis of the density", "program": "our DFT code", "known_error": "In our tests on over 100 crystals, our DFT code's and VASP's mean charges of an element differed by 0.01 e in the median, and by about 0.3 e at most, in perchlorates, where our DFT code's match a calculation with all the electrons."}, "notes": ["Sites are numbered by element in the order of the structure's list, and are given only where an element's atoms differ by 0.05 e or more.", "A Bader charge is not an oxidation state: in a salt it's usually smaller, and in an alloy it also counts how the atoms share the space.", "Our own script averages the atoms' charges, and gives any maximum of the density on a bond between two like atoms of a non-metal or metalloid to those atoms.", "Electrons between the atoms, as in an electride, count as an atom's unless the density has a maximum there.", "The remaining notes are on the crystal's structure and ground state.", "r²SCAN puts the magnetic metals Cr, Fe and Co too low in energy beside many of their compounds, so one that has been made can seem unstable, most of all where that element is among its competing phases."], "values": {"mean_charges_e": {"Co": -0.54, "Rh": -0.83, "Ga": 0.27}, "charges_of_unlike_sites_e": {"Ga1": 0.32, "Ga2": 0.21, "Ga3": 0.35, "Ga4": 0.22}, "mean_basin_volumes_Å3": {"Co": 13.5, "Rh": 18.1, "Ga": 14.5}}, "structure": {"cell": {"a": 16.568, "b": 3.964, "c": 5.211, "beta": 104.59}, "sites": [["Co", "2a", 0, 0, 0], ["Rh", "4i", 0.308, 0, 0.3814], ["Ga", "4i", 0.1022, 0, 0.7591], ["Ga", "4i", 0.139, 0, 0.2946], ["Ga", "4i", 0.2777, 0, 0.8679], ["Ga", "4i", 0.4737, 0, 0.7197]], "relaxed_in": "r²SCAN", "starting_structure": "a calculated one from the Alexandria database"}, "ground_state": {"method": "r²SCAN", "program": "our DFT code", "energy_above_hull_meV_per_atom": 75, "magnetic_order": "none"}, "run_times": {"this_property": ["Our DFT code, r²SCAN single point with Bader charges (11 atoms, 630 k-points): 17 s on 16 vCPUs (AMD EPYC)."]}}